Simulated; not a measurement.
{"formula": "La2Ir4GaSn3", "space_group": "P-4m2", "property": "optical response and colour of a metal", "method": {"name": "r²SCAN", "program": "dft", "known_error": "In our tests on 21 metals, its reflectance near 633 nm missed the measured one by 4 percentage points in the median, but by 19 to 28 in copper, TiN and AuAl₂, and in an earlier test by 38 in VN."}, "notes": ["The spectrum is that of independent particles, without local fields or spin–orbit coupling. The free electrons' damping isn't calculated, but taken as 0.1 eV. The transitions between bands are smeared by 0.1 eV, and their lifetimes, which would smooth peaks and dips, are left out.", "A reflectance is a flat surface's at normal incidence, and the colour is that of its mirror reflection in daylight. They and ε are means over polarisations. The film is free-standing and has that mean ε, and the sunlight is AM1.5G. The sphere is far smaller than the wavelength, and a value for a range is a mean over photon energy.", "r²SCAN misplaces the f levels of La, so the transitions from or to them are unreliable.", "The lowest plasmon is taken as the first energy at which ε₁ rises through zero with an ε₂ under 2, or under 5 if that zero is sharp. The strongest peak of energy loss can lie far higher. Over 8 eV ε₁ often grazes zero, so the plasmon can be many eV wide, and another zero could have counted. Its energy hasn't been tested against measurement."], "structure": {"cell": {"a": 4.427, "c": 10.842}, "sites": [["La", "2g", 0, 0.5, 0.2551], ["Ir", "1a", 0, 0, 0], ["Ir", "1b", 0.5, 0.5, 0], ["Ir", "2g", 0, 0.5, 0.6279], ["Ga", "1c", 0.5, 0.5, 0.5], ["Sn", "1d", 0, 0, 0.5], ["Sn", "2g", 0, 0.5, 0.8682]], "relaxed_in": "r²SCAN", "starting_structure": "a calculated one from the Alexandria database"}, "values": {"unscreened_plasma_energy_of_free_electrons_eV": 3.59, "least_unscreened_plasma_energy_over_polarisations_eV": 2.53, "polarisation_of_plasmon_and_onset": "across c", "lowest_plasmon_eV": 14.19, "interband_onset_eV": null, "reflectance_percent": {"450 nm": 48, "550 nm": 50, "633 nm": 50, "650 nm": 50}, "permittivity_at_633_nm": {"ε1": 1.3, "ε2": 17}, "interband_ε2": {"0.5 eV": 36, "0.75 eV": 40, "1 eV": 30, "1.25 eV": 28, "1.5 eV": 23, "2 eV": 17, "3 eV": 12, "5 eV": 8.5}, "colour_CIELAB": {"L*": 75, "a*": 0, "b*": 1, "C*": 1}, "sunlight_absorbed_by_an_opaque_piece_percent": 45, "daylight_through_a_10_nm_film_percent": 27, "width_of_hyperbolic_range_eV": 0.0, "absorption_of_a_small_sphere_in_water_um2_per_um3": {"400 to 700 nm": 17, "700 to 1350 nm": 5.9}, "mean_interband_ε2_from_800_to_2500_nm": 32}, "ground_state": {"method": "r²SCAN", "program": "dft", "energy_above_hull_meV_per_atom": 32, "magnetic_order": "none"}, "notes_on_the_results": {"notes": ["The free electrons' plasma energy is 3.59 eV (4.0 across c and 2.5 along c). The plasmon is given for light polarised across c, where the crystal conducts best. That polarisation's ε₁ first rises through zero at 0.90 eV, but with an ε₂ of 22 that is too damped to count as a plasmon. The lowest zero that is sharp, or has little loss, is the plasmon at 14.19 eV.", "For light polarised across c, the ε₂ of the transitions between bands is already over 1 at 0.3 eV, the lowest energy that is looked at, so no onset is given. A clear window, in which it stays under 1 just above the plasmon, is looked for only where the plasmon lies under 5 eV.", "At 633 nm, depending on the polarisation, it reflects 51% across c and 47% along c, a contrast of 4 points.", "The absorption of a small sphere of it in water has no strong, clear peak between 0.5 and 5 eV, but rises to 49 μm² per μm³ by 5 eV. The sphere's plasmon needs ε₁ near −3.5 and a small ε₂.", "From 6.14 eV to 7.23 eV, ε₁ is negative for one polarisation and positive for another, and that is the widest of several such stretches. But to count as hyperbolic it has to be larger in size than ε₂ in both, and no such range is 0.05 eV wide. Within that stretch it comes nearest at 6.52 eV, where ε is 0.97 + 6.6i across c and −0.91 + 6.3i along c."]}, "run_times": {"this_property": ["r²SCAN single point with independent-particle optics (10 atoms, 294 k-points, 147-point k-mesh for the optics, 181 bands, k·p interpolation between the k-points): 2.2 min on 4 vCPUs (AMD EPYC)."]}}